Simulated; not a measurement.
{"formula": "NdOs2Si2", "space_group": "I4/mmm", "property": "surface energy and work function", "of": {"face": "(0 0 1)", "termination": "half a plane of Nd, with Si at 1.32 Å beneath it as cut"}, "method": {"name": "r²SCAN on a slab", "program": "our DFT code", "known_error": "In our r²SCAN tests, work functions were 0.2 eV too low on average and up to 0.7 (37 faces of 16 crystals), and five elements' mean surface energies within 21% of measurement; compounds' are untested."}, "notes": ["The surface stress is rough: in our test on one face of a metal, it went from 0.8 to 1.9 N/m with the mesh and the thickness.", "The cut leaves half of one plane on each side, and a face that ends in a whole plane can have very different values.", "The cut breaks 22.7 Nd–Os (3.24 Å), 22.7 Nd–Si (3.25 Å) and 5.7 Si–Si (2.64 Å) bonds per nm², for the two new faces together.", "The slab is bare and stoichiometric. A learned potential (PET-OMat) chose its cut and starting positions, from which r²SCAN relaxed it. A reconstruction may have been missed, and no other thickness was tried.", "The values leave out spin–orbit coupling.", "The remaining notes are on the crystal's structure and ground state.", "Nd is calculated as trivalent, with its 4f electrons held in the core, so their moment and levels are left out. Its PAW file is pslibrary's, regenerated with an added f projector that was set by agreement with VASP.", "The ground state's values with spin–orbit coupling are our DFT code's without it, plus the changes that VASP finds in r²SCAN, since our DFT code can't add it with our PAW files that hold 4f electrons in the core."], "values": {"surface_energy_J_per_m2": 1.58, "work_function_eV": 2.21, "tensile_surface_stress_averaged_over_directions_N_per_m": 0.1, "outer_atoms_move_out_from_slab_middle_A": {"Nd": -0.35}}, "structure": {"cell": {"a": 4.201, "c": 9.852}, "sites": [["Nd", "2a", 0, 0, 0], ["Os", "4d", 0, 0.5, 0.25], ["Si", "4e", 0, 0, 0.3658]], "relaxed_in": "r²SCAN", "starting_structure": "a calculated one from the Materials Project", "slab": {"atoms": 30, "thickness_A": 14.8, "surface_cell": {"a": 5.94, "b": 5.94, "gamma": 90.0}}}, "ground_state": {"method": "r²SCAN", "program": "our DFT code", "energy_above_hull_meV_per_atom": 0, "magnetic_order_without_4f_moments": "none"}, "notes_on_the_results": {"notes": ["Another cut of this face gives 1.63 J/m², as the mean of its two sides."]}, "run_times": {"this_property": ["The learned potential PET-OMat, first guess at the structure, which DFT may not use (5 atoms): 11 s on 4 vCPUs (AMD EPYC).", "The learned potential PET-OMat, screening and relaxations of candidate slabs, 3 runs (at most 112 atoms): from 30 s (1 face) to 96 s (12 faces) on 16 vCPUs (AMD EPYC), summing to 2.7 min.", "Our DFT code, r²SCAN relaxation in a fixed cell, 5 runs (cell with vacuum): from 19 s (15 atoms, 81 k-points, 5 steps) to 76 s (40 atoms, 35 k-points, 5 steps) on 16 vCPUs (AMD EPYC), summing to 3.6 min.", "Our DFT code, r²SCAN single point, 4 runs: from 32 s to 59 s (both of those: 5 atoms, 2,366 k-points) on 4 vCPUs (AMD EPYC), summing to 3.0 min.", "Our DFT code, r²SCAN single point, 6 runs: from 21 s (10 atoms, 1,400 k-points) to 77 s (40 atoms, 70 k-points, cell with vacuum) on 16 vCPUs (AMD EPYC), summing to 4.7 min.", "Together these used 3.2 vCPU-hours.", "These runs were for 5 cuts of its faces together."]}}